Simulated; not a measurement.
{"formula": "MgZn5", "space_group": "Cmmm", "property": "Bader charges", "method": {"name": "r²SCAN, with Bader's analysis of the density", "program": "our DFT code", "known_error": "In our tests on over 100 crystals, our DFT code's and VASP's mean charges of an element differed by 0.01 e in the median, and by about 0.3 e at most, in perchlorates, where our DFT code's match a calculation with all the electrons."}, "notes": ["Sites are numbered by element in the order of the structure's list, and are given only where an element's atoms differ by 0.05 e or more.", "A Bader charge is not an oxidation state: in a salt it's usually smaller, and in an alloy it also counts how the atoms share the space.", "Our own script averages the atoms' charges, and gives any maximum of the density on a bond between two like atoms of a non-metal or metalloid to those atoms.", "Electrons between the atoms, as in an electride, count as an atom's unless the density has a maximum there."], "caution": "The crystal's structure or ground state is in some doubt; see the notes after the results.", "structure": {"cell": {"a": 3.929, "b": 11.729, "c": 3.951}, "sites": [["Mg", "2a", 0, 0, 0], ["Zn", "2c", 0.5, 0, 0.5], ["Zn", "4i", 0, 0.3262, 0], ["Zn", "4j", 0, 0.17, 0.5]], "relaxed_in": "r²SCAN", "starting_structure": "a calculated one from the Alexandria database"}, "values": {"mean_charges_e": {"Mg": 1.58, "Zn": -0.32}, "charges_of_unlike_sites_e": {"Zn1": -0.54, "Zn2": -0.26, "Zn3": -0.26}, "mean_basin_volumes_Å3": {"Mg": 5.8, "Zn": 17.0}}, "ground_state": {"method": "r²SCAN", "program": "our DFT code", "energy_above_hull_meV_per_atom": 80, "magnetic_order": "none"}, "notes_on_the_results": {"notes": ["The remaining notes are on the crystal's structure and ground state.", "Another structure of this formula, one from the Materials Project in space group C2/m, lies 26 meV per atom below the crystal."]}, "run_times": {"this_property": ["Our DFT code, r²SCAN single point with Bader charges (6 atoms, 972 k-points): 19 s on 4 vCPUs (AMD EPYC)."]}}